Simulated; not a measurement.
{"material": "amorphous SiO₂/largely crystalline HfO₂ with an oxide layer of 50% Mg and 50% Po, at 10.9×10¹⁴ cations/cm²", "family": "thinner and thicker dipole layers between amorphous silica and largely crystalline hafnia", "design": {"dopant": "Mg", "codopant": "Po", "share": 50, "cations": 12}, "added_cations_1e14_per_cm2": {"Mg": 5.44, "Po": 5.44}, "method": "Learned potentials made this structure. NEP89 quenched the two films, and PET-MAD relaxed them, and then, with every mass set to 25 u, melted the middle of the stack at 5000 K, held it at 3200 K for 4.5 ps, cooled it to 1400 K in 9 ps and then to 100 K, and relaxed it. r²SCAN at 500 eV (PAW, Γ point, dipole correction) then relaxed it for up to 12 steps, towards 0.12 eV/Å. Atoms tagged 0 stayed where the potentials put them, and those tagged 2 moved as one body. The undoped stacks' and crystalline oxides' values were calculated beforehand in the DFT code, with the same PAW files. A threshold shift is the vacuum step of a blank, which is the same stack with a layer of HfO₂, less this stack's. The blank's layer has as many cations as this one. What HSE06 adds to the blank is taken from a blank with eight. No cell was tested for whether bonds still join the silica to the hafnia.", "check_against_measurements": "At this dose the method failed its check. With La, Al and Y, mean shifts from the blank were 0.37 V off, where predicting no shift gives 0.29, though the three came out in the measured order. From the stack with no layer, which wasn't the check's zero, they were 0.20 V off. The measured values were interpolated or scaled from other doses, and the other elements and quantities are unchecked at this one. Measured with Mg alone, in other stacks: −0.2 V (Ritzenthaler et al., ICICDT 2015) and −0.5 V (Sato et al., VLSI Symposium 2008), both at unknown doses. No measured shift was compared for Po.", "limits": "There is no silicon channel, gate metal or fixed charge, and the layer was put at the interface by hand. The potentials have no explicit long-range electrostatics. PET-MAD's energies favour large dipoles more than r²SCAN's do, so it probably exaggerates differences between layers. The slab's free faces can set its gap. The melt's height is fixed by an assumed volume for each oxide, which the added thickness mostly repeats.", "note": "This is one small glass. Its step scatters from glass to glass by 0.6 to 1.2 V, depending on the layer, so only the mean of many is a prediction. A state's shares are as the DFT code divides it among the atoms, and another division would give other shares.", "zero_of_the_shifts": "The blank only adds HfO₂ to HfO₂, which should shift nothing, yet its vacuum step lies 0.41 ± 0.05 V from that of the stack with no layer, for an unknown cause. So the zero of these shifts is unsure by about that much, and those from the blank were mostly more negative than the measured ones.", "threshold_shift_of_all_cells_V": {"mean": -0.661, "standard_error": 0.072, "cells": 127, "mean_from_the_stack_with_no_layer": -0.252}, "r2SCAN": {"vacuum_step_hafnia_less_silica_eV": 0.679, "slab_gap_eV": 1.844, "highest_filled_state_shares": {"O": 0.95, "Si": 0.0, "Hf": 0.05, "Po": 0.0, "Mg": 0.0}, "lowest_empty_state_shares": {"O": 0.5, "Si": 0.03, "Hf": 0.0, "Po": 0.46, "Mg": 0.0}, "threshold_shift_V": -2.511, "largest_force_left_eV_per_angstrom": 0.071, "dopants": {"Mg": {"effective_coordination_number": 4.42, "oxygen_bond_angstrom": 2.02, "share_of_its_oxygens_on_Si": 0.52, "share_of_its_oxygens_on_Hf": 0.52}, "Po": {"effective_coordination_number": 3.25, "oxygen_bond_angstrom": 2.045, "share_of_its_oxygens_on_Si": 0.26, "share_of_its_oxygens_on_Hf": 0.53}}, "Si_O_Si_bridges": 40, "oxygens_on_one_Si": 16, "O_O_bonds": 0}, "structure_from_the_learned_potentials": {"cell_angstrom": [10.5, 10.5, 30.0], "elements": "O Si O Si O O O Si Si Si Si O O O O O O O Si O O O O O O O O Si Si O O O Si Si Si Si O O O O O Si O Si Si O O Si O O O Si Si Si O O Si O O O O O O O O O O Si Si O O Si O O O Hf Hf O O O O Hf Hf O O Hf O O O Hf Hf O Hf O O O O O O Hf Hf Hf O Hf Hf O O O O O O O O O Hf Hf Hf O O O O Hf Hf O O O Hf O O Hf O Hf Hf O Hf O O O O Hf O O O O O O Po O O Po Po O Po O O Po Mg Mg Po O O O O O Mg Mg O Mg O O Mg O O O", "tags": "000111001000100001110011001000101100001100001110000111111100111110111110122111221122221221111121112222111211111111122221222222111121212122122222111111111111111111111111111111", "positions_angstrom": [[5.39, 8.342, 5.778], [2.246, 3.444, 5.862], [2.34, 6.485, 7.846], [6.048, 9.246, 17.464], [9.102, 5.181, 10.664], [3.553, 8.412, 12.364], [1.194, 2.421, 5.144], [0.856, 8.887, 6.36], [7.888, 4.32, 10.018], [4.861, 2.137, 6.476], [2.404, 6.354, 6.217], [0.125, 1.775, 7.469], [9.726, 9.598, 10.279], [1.341, 10.381, 5.923], [5.27, 7.155, 8.094], [6.27, 3.005, 6.488], [5.158, 4.375, 8.337], [3.414, 3.598, 10.046], [2.128, 3.197, 10.933], [10.169, 3.806, 16.582], [3.773, 2.955, 5.569], [7.704, 4.504, 8.372], [0.953, 7.655, 12.411], [4.764, 4.053, 12.909], [3.962, 6.274, 5.848], [1.108, 8.76, 7.958], [2.405, 8.001, 10.115], [6.443, 4.4, 7.341], [5.823, 9.786, 6.392], [7.312, 9.922, 5.803], [7.332, 0.228, 10.196], [1.628, 7.661, 5.622], [8.837, 2.997, 16.101], [8.647, 1.586, 13.422], [0.986, 2.712, 8.449], [5.941, 8.342, 8.949], [6.418, 5.698, 6.349], [5.719, 9.681, 8.02], [6.126, 8.409, 18.846], [8.998, 4.17, 20.624], [4.353, 1.982, 8.028], [0.433, 1.247, 5.966], [5.031, 0.62, 5.918], [8.786, 10.09, 6.356], [2.102, 8.42, 11.659], [5.162, 8.652, 10.34], [5.113, 6.458, 11.753], [1.553, 7.498, 8.86], [9.752, 8.802, 6.093], [9.444, 0.815, 5.504], [1.853, 4.984, 5.527], [5.818, 5.11, 12.36], [0.121, 5.117, 10.151], [5.075, 8.052, 11.871], [1.825, 10.07, 11.599], [2.512, 2.207, 12.129], [7.131, 1.709, 10.77], [5.624, 2.233, 10.251], [0.121, 3.906, 9.097], [8.699, 10.322, 7.971], [7.539, 8.285, 9.244], [6.803, 5.649, 13.571], [8.825, 2.84, 14.44], [0.409, 6.552, 9.511], [1.426, 2.007, 9.878], [2.088, 3.343, 7.461], [1.224, 4.504, 11.234], [8.397, 9.698, 9.449], [4.674, 3.084, 9.185], [8.218, 2.72, 10.138], [7.268, 1.724, 12.392], [5.295, 6.881, 6.492], [2.003, 7.331, 17.493], [7.795, 0.452, 24.852], [7.467, 9.202, 23.038], [7.47, 5.652, 20.778], [0.74, 5.713, 16.966], [4.563, 5.196, 18.889], [10.236, 0.457, 24.801], [4.938, 9.209, 22.842], [1.887, 5.745, 19.537], [4.03, 0.408, 16.274], [1.105, 3.952, 23.327], [2.544, 3.951, 24.854], [4.985, 7.457, 24.8], [8.941, 5.702, 24.427], [10.06, 6.092, 18.589], [7.795, 3.952, 24.856], [2.218, 2.202, 23.039], [2.25, 0.833, 19.563], [5.222, 8.914, 20.592], [5.584, 0.26, 17.822], [8.351, 7.233, 17.863], [4.198, 6.384, 14.998], [2.545, 0.451, 24.853], [5.635, 1.03, 15.369], [7.349, 5.714, 18.837], [6.311, 7.331, 21.268], [7.467, 2.204, 23.04], [3.69, 5.702, 24.428], [3.69, 9.201, 24.427], [6.355, 3.954, 23.328], [8.93, 6.938, 20.9], [2.149, 7.962, 19.408], [9.905, 9.397, 20.536], [2.217, 9.202, 23.039], [6.013, 0.292, 21.08], [0.917, 7.6, 21.069], [8.534, 1.548, 16.802], [0.987, 3.944, 21.273], [3.744, 7.272, 20.596], [2.171, 4.308, 16.613], [2.772, 1.146, 17.657], [3.489, 9.571, 19.736], [0.016, 5.666, 20.591], [1.104, 0.452, 23.328], [8.941, 2.203, 24.429], [10.236, 3.958, 24.797], [10.19, 2.21, 22.843], [2.832, 1.9, 15.12], [7.796, 7.452, 24.853], [1.105, 7.453, 23.325], [8.94, 9.202, 24.428], [2.545, 7.451, 24.851], [10.189, 9.212, 22.841], [10.188, 5.711, 22.842], [10.088, 2.322, 20.693], [0.964, 9.588, 19.238], [8.978, 8.727, 18.939], [6.033, 4.587, 17.639], [2.217, 5.701, 23.039], [5.557, 2.17, 20.466], [6.354, 7.452, 23.327], [0.986, 0.644, 21.248], [6.354, 0.452, 23.327], [2.708, 9.674, 15.252], [7.468, 5.702, 23.041], [10.236, 7.458, 24.798], [0.732, 2.175, 19.063], [3.69, 2.202, 24.429], [4.94, 2.208, 22.845], [4.985, 3.956, 24.8], [4.986, 0.454, 24.799], [4.938, 5.711, 22.843], [0.326, 0.992, 15.939], [1.324, 6.53, 15.035], [3.698, 0.628, 11.264], [6.099, 8.738, 12.885], [6.163, 2.807, 18.684], [3.437, 4.08, 14.884], [6.089, 7.134, 14.871], [6.644, 4.612, 11.003], [10.19, 7.324, 14.168], [8.192, 0.259, 14.208], [4.856, 3.751, 16.185], [3.57, 5.207, 20.596], [2.954, 7.765, 15.825], [9.007, 10.348, 15.971], [1.373, 0.475, 14.365], [9.983, 1.421, 12.541], [3.653, 2.127, 20.244], [4.507, 0.524, 12.972], [6.626, 6.377, 16.671], [6.2, 3.98, 21.229], [6.614, 1.763, 16.994], [0.176, 0.521, 11.031], [7.48, 3.759, 16.525], [6.28, 0.148, 13.732], [9.534, 6.83, 16.212], [8.982, 0.665, 20.573], [1.222, 2.458, 17.093], [4.788, 8.812, 16.46], [10.419, 9.186, 14.826], [7.488, 9.0, 16.691]]}, "structure_after_r2SCAN": {"cell_angstrom": [10.5, 10.5, 30.0], "elements": "O Si O Si O O O Si Si Si Si O O O O O O O Si O O O O O O O O Si Si O O O Si Si Si Si O O O O O Si O Si Si O O Si O O O Si Si Si O O Si O O O O O O O O O O Si Si O O Si O O O Hf Hf O O O O Hf Hf O O Hf O O O Hf Hf O Hf O O O O O O Hf Hf Hf O Hf Hf O O O O O O O O O Hf Hf Hf O O O O Hf Hf O O O Hf O O Hf O Hf Hf O Hf O O O O Hf O O O O O O Po O O Po Po O Po O O Po Mg Mg Po O O O O O Mg Mg O Mg O O Mg O O O", "tags": "000111001000100001110011001000101100001100001110000111111100111110111110122111221122221221111121112222111211111111122221222222111121212122122222111111111111111111111111111111", "positions_angstrom": [[5.39, 8.342, 5.778], [2.246, 3.444, 5.862], [2.34, 6.485, 7.846], [6.26, 8.91, 17.421], [9.127, 5.138, 10.679], [3.615, 8.29, 12.374], [1.194, 2.421, 5.144], [0.856, 8.887, 6.36], [7.934, 4.272, 9.998], [4.861, 2.137, 6.476], [2.404, 6.354, 6.217], [0.125, 1.775, 7.469], [9.782, 9.51, 10.208], [1.341, 10.381, 5.923], [5.27, 7.155, 8.094], [6.27, 3.005, 6.488], [5.158, 4.375, 8.337], [3.453, 3.56, 10.047], [2.169, 3.15, 10.933], [10.372, 3.478, 16.569], [3.773, 2.955, 5.569], [7.704, 4.504, 8.372], [1.004, 7.614, 12.373], [4.797, 3.935, 12.791], [3.962, 6.274, 5.848], [1.108, 8.76, 7.958], [2.467, 7.965, 10.078], [6.443, 4.4, 7.341], [5.823, 9.786, 6.392], [7.312, 9.922, 5.803], [7.379, 0.177, 10.201], [1.628, 7.661, 5.622], [9.022, 2.709, 16.092], [8.802, 1.429, 13.355], [0.986, 2.712, 8.449], [5.941, 8.342, 8.949], [6.418, 5.698, 6.349], [5.719, 9.681, 8.02], [6.34, 8.019, 18.759], [9.204, 3.719, 20.515], [4.353, 1.982, 8.028], [0.433, 1.247, 5.966], [5.031, 0.62, 5.918], [8.786, 10.09, 6.356], [2.185, 8.343, 11.641], [5.201, 8.631, 10.362], [5.194, 6.377, 11.718], [1.553, 7.498, 8.86], [9.752, 8.802, 6.093], [9.444, 0.815, 5.504], [1.853, 4.984, 5.527], [5.866, 5.001, 12.313], [0.151, 5.1, 10.172], [5.141, 7.964, 11.886], [1.96, 10.008, 11.532], [2.592, 2.134, 12.096], [7.199, 1.668, 10.763], [5.676, 2.169, 10.223], [0.121, 3.906, 9.097], [8.699, 10.322, 7.971], [7.546, 8.262, 9.198], [6.904, 5.463, 13.491], [9.02, 2.622, 14.425], [0.426, 6.537, 9.525], [1.458, 1.99, 9.853], [2.088, 3.343, 7.461], [1.259, 4.458, 11.234], [8.425, 9.651, 9.434], [4.72, 3.069, 9.195], [8.264, 2.672, 10.083], [7.385, 1.658, 12.376], [5.295, 6.881, 6.492], [2.217, 6.951, 17.425], [8.001, -0.017, 24.775], [7.673, 8.733, 22.961], [7.655, 5.192, 20.715], [0.92, 5.396, 16.922], [4.768, 4.864, 18.894], [10.442, -0.012, 24.724], [5.144, 8.739, 22.765], [2.099, 5.33, 19.497], [4.232, 0.082, 16.226], [1.311, 3.483, 23.25], [2.75, 3.482, 24.777], [5.191, 6.988, 24.723], [9.147, 5.233, 24.35], [10.253, 5.74, 18.516], [8.001, 3.483, 24.779], [2.424, 1.733, 22.962], [2.442, 0.39, 19.491], [5.413, 8.468, 20.556], [5.786, -0.082, 17.768], [8.524, 6.895, 17.867], [4.331, 6.12, 14.924], [2.751, -0.018, 24.776], [5.812, 0.764, 15.32], [7.542, 5.338, 18.767], [6.505, 6.874, 21.175], [7.673, 1.734, 22.963], [3.896, 5.232, 24.351], [3.896, 8.731, 24.35], [6.561, 3.484, 23.252], [9.12, 6.456, 20.827], [2.361, 7.539, 19.364], [10.153, 9.019, 20.507], [2.423, 8.733, 22.962], [6.195, -0.159, 20.996], [1.105, 7.179, 20.991], [8.708, 1.24, 16.73], [1.206, 3.5, 21.187], [3.915, 6.86, 20.621], [2.364, 3.991, 16.555], [2.986, 0.804, 17.584], [3.711, 9.144, 19.628], [0.217, 5.232, 20.526], [1.31, -0.017, 23.251], [9.147, 1.734, 24.352], [10.442, 3.488, 24.72], [10.396, 1.74, 22.766], [3.028, 1.595, 15.034], [8.002, 6.983, 24.776], [1.311, 6.983, 23.248], [9.146, 8.733, 24.351], [2.751, 6.982, 24.774], [10.395, 8.742, 22.765], [10.394, 5.242, 22.765], [10.285, 1.907, 20.643], [1.178, 9.148, 19.136], [9.162, 8.359, 18.928], [6.192, 4.26, 17.615], [2.423, 5.232, 22.962], [5.73, 1.724, 20.409], [6.56, 6.983, 23.25], [1.194, 0.155, 21.159], [6.56, -0.018, 23.25], [2.888, 9.371, 15.193], [7.674, 5.232, 22.964], [10.442, 6.988, 24.721], [0.929, 1.728, 19.006], [3.896, 1.732, 24.352], [5.146, 1.739, 22.768], [5.191, 3.487, 24.723], [5.192, -0.015, 24.722], [5.144, 5.242, 22.767], [0.529, 0.698, 15.943], [1.498, 6.236, 14.947], [3.768, 0.608, 11.222], [6.18, 8.608, 12.898], [6.286, 2.458, 18.614], [3.589, 3.78, 14.858], [6.201, 6.885, 14.879], [6.657, 4.529, 10.924], [10.342, 7.048, 14.184], [8.388, 0.053, 14.081], [5.063, 3.488, 16.075], [3.769, 4.81, 20.59], [3.094, 7.457, 15.76], [9.176, 10.05, 15.906], [1.542, 0.178, 14.385], [10.092, 1.349, 12.411], [3.836, 1.687, 20.178], [4.664, 0.407, 12.848], [6.77, 6.065, 16.595], [6.385, 3.524, 21.151], [6.802, 1.457, 16.962], [0.278, 0.406, 10.959], [7.674, 3.471, 16.514], [6.449, -0.033, 13.667], [9.706, 6.516, 16.154], [9.188, 0.254, 20.52], [1.427, 2.138, 17.104], [5.002, 8.494, 16.383], [10.565, 8.895, 14.837], [7.684, 8.685, 16.615]]}, "run_times": ["melt and quench of 2 cells with the learned potential PET-MAD, 64 runs (174 atoms): 2,159 to 5,844 s each on 4 vCPUs (AMD EPYC, Intel Xeon).", "r²SCAN relaxation, 128 runs (174 atoms): 508 to 2,954 s each on 16 vCPUs (AMD EPYC, Intel Xeon).", "HSE06 single point, 4 runs (174 atoms): 959 to 1,443 s each on 16 vCPUs (AMD EPYC)."]}